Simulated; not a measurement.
{"formula": "NbP", "space_group": "I4_1md", "property": "vacancy", "of": {"defect": "P vacancy", "charge": 0}, "method": {"name": "r²SCAN supercell, relaxed in a fixed cell", "program": "dft", "known_error": "In 25 pure metals the vacancy's energy was 0.3 eV from the measured one on average and up to 1.1 eV off; no alloy or metallic compound was checked, and of magnetic compounds only two oxides, whose O vacancies were 0.3 and 0.9 eV too high."}, "notes": ["It is in a supercell of 48 atoms that repeats every 9.4 Å.", "In the compound the chemical potential of P is at most its element's, and wherever it is lower, the vacancy costs less by as much."], "caution": "The crystal's structure or ground state is in some doubt; see the notes after the results.", "structure": {"cell": {"a": 3.34, "c": 11.448}, "sites": [["Nb", "4a", 0, 0, 0], ["P", "4a", 0, 0, 0.4171]], "relaxed_in": "r²SCAN", "starting_structure": "a calculated one from the Materials Project"}, "values": {"formation_energy_with_its_atom_put_in_its_element_eV": 4.38, "the_same_with_no_atom_moved_eV": 4.49, "element_as": "black P (space group Cmce; measured enthalpies start from red P or else from white P, which lies higher)", "change_of_net_moment_muB": 0.0}, "ground_state": {"method": "r²SCAN", "program": "dft", "energy_above_hull_meV_per_atom": 0, "magnetic_order": "none"}, "notes_on_the_results": {"notes": ["Relaxing moves the nearest atoms: 6 Nb by 0.02 Å outwards on average.", "A learned potential (PET-OMat) gave DFT its first guess, and found no other low minimum by pushing the atoms around this vacancy.", "The remaining notes are on the crystal's structure and ground state.", "The ground state's bands, in r²SCAN, touch or overlap only slightly, and that functional can close a real gap."]}, "run_times": {"this_property": ["The learned potential PET-OMat, relaxations of a supercell with a vacancy (47 atoms, 1 defect position): 25 s on 16 vCPUs (AMD EPYC).", "r²SCAN relaxation in a fixed cell, 2 runs (3×3×3 k-mesh, 4 steps): 2.6 min (47 atoms) and 4.4 min (48 atoms) on 16 vCPUs.", "r²SCAN single point, 5 runs: from 18 s (4 atoms, 2,304 k-points) to 4.5 min (47 atoms, 3×3×3 k-mesh, spin-polarised) on 16 vCPUs, summing to 12 min.", "r²SCAN single point (4 atoms, 324 k-points): 7 s on 4 vCPUs (Intel Xeon).", "Together these used 5.0 vCPU-hours.", "Its runs, timed or not, include those on the perfect crystal, but not any shared ones behind its element's energy."]}}